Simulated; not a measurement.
{"formula": "Cu6Zn3Sn3Se4S8", "space_group": "Cm", "property": "surface energy and band edges", "of": {"face": "(2 0 -1)", "terminations": ["Cu2SeS (out of Cu6Se4S2), with Zn3Sn3S6 at 1.95 Å beneath it as cut", "Cu4Se3S (out of Cu6Se4S2), with Zn3Sn3S6 at 1.94 Å beneath it as cut"]}, "method": {"name": "r²SCAN on a slab, with HSE06 for the band edges that are marked so", "program": "dft", "known_error": "In our tests on ten faces, ionisation energies were on average 0.4 eV off in HSE06 and 0.8 in r²SCAN, and up to 1.1 and 1.7 too low (MgO), and seven faces' affinities 0.3 and 0.4 eV off on average, and up to 0.9 and 1.2; the surface energy is untested."}, "notes": ["The band edges given are the crystal's own.", "The surface stress is rough: in our test on one face of a metal, it went from 0.8 to 1.9 N/m with the mesh and the thickness.", "The cut isn't flat, but goes round some atoms.", "The slab's two sides differ, so its energy and stress are their means, and any pair of numbers is in the order of the terminations.", "The slab is bare and stoichiometric. A learned potential (PET-OMat) chose its cut and starting positions, from which r²SCAN relaxed it, with its middle held. A reconstruction may have been missed.", "The values leave out spin–orbit coupling.", "The remaining notes are on the crystal's structure and ground state.", "r²SCAN puts Cu's and Ag's filled d levels too high, so such a compound's gap is typically 0.6 to 1.1 eV too narrow, and can close."], "caution": "Some of these results are doubtful; see the notes after them.", "structure": {"cell": {"a": 7.799, "b": 7.742, "c": 17.033, "beta": 103.3}, "sites": [["Cu", "4b", 0, 0.2345, 0], ["Cu", "4b", 0.1628, 0.2498, 0.3289], ["Cu", "4b", 0.3354, 0.2361, 0.6698], ["Zn", "2a", 0.1785, 0, 0.8422], ["Zn", "2a", 0.507, 0, 0.5133], ["Zn", "2a", 0.8412, 0, 0.1723], ["Sn", "2a", 0.0023, 0, 0.5086], ["Sn", "2a", 0.3323, 0, 0.1702], ["Sn", "2a", 0.6662, 0, 0.8401], ["Se", "2a", 0.2189, 0, 0.4168], ["Se", "2a", 0.5495, 0, 0.0791], ["Se", "2a", 0.695, 0, 0.4161], ["Se", "2a", 0.8852, 0, 0.7499], ["S", "2a", 0.0335, 0, 0.084], ["S", "2a", 0.3686, 0, 0.7529], ["S", "4b", 0.0493, 0.2551, 0.5973], ["S", "4b", 0.2141, 0.2437, 0.9275], ["S", "4b", 0.3772, 0.2565, 0.2578]], "relaxed_in": "r²SCAN", "starting_structure": "a calculated one from the Materials Project", "slab": {"atoms": 120, "thickness_A": 19.5, "surface_cell": {"a": 7.74, "b": 17.02, "gamma": 103.1}}}, "values": {"mean_surface_energy_J_per_m2": 0.47, "ionisation_energy_eV": [5.29, 5.41], "electron_affinity_eV": [5.1, 5.22], "ionisation_energy_hse06_eV": [5.68, 5.96], "electron_affinity_hse06_eV": [4.75, 5.03], "work_function_eV": [5.41, 5.53], "mean_tensile_surface_stress_averaged_over_directions_N_per_m": 0.9, "outer_atoms_move_out_from_slab_middle_A": [{"S": -0.1, "Cu": -0.63, "Se": 0.11}, {"Se": {"least": 0.0, "greatest": 0.35}, "S": 0.19, "Cu": -0.6}]}, "ground_state": {"method": "r²SCAN", "program": "dft", "energy_above_hull_meV_per_atom": 18, "magnetic_order": "none"}, "notes_on_the_results": {"notes": ["The slab has no gap, because its faces have states of their own or charge passes between them. Moments or a larger reconstruction could open a gap and lower the energy.", "In the slab's middle the Fermi level lies 0.1 eV under the crystal's gap. In a thick crystal, charge would pass between the face and the inside and bend the bands, so the ionisation energy and the affinity may be too low by about as much.", "HSE06 was run on a mesh that is coarse for a slab with no gap, so its band edges are less sure.", "The cut breaks 4.7 Cu–S (2.28 to 2.29 Å), 1.6 Sn–Se (2.55 Å), 1.6 Zn–Se (2.46 Å), 0.8 Sn–S (2.45 Å) and 0.8 Zn–S (2.35 Å) bonds per nm², for the two new faces together.", "Another cut of this face gives 0.49 J/m², as the mean of its two sides.", "The remaining notes are on the crystal's structure and ground state.", "The ground state's band edges weren't searched for again with spin–orbit coupling, so its gap with that may be too wide."]}, "run_times": {"this_property": ["The learned potential PET-OMat, first guess at the structure, which DFT may not use (24 atoms): 11 s on 4 vCPUs (AMD EPYC).", "The learned potential PET-OMat, screening and relaxations of candidate slabs, 7 runs: from 64 s (at most 128 atoms, 1 face) to 5.0 min (at most 128 atoms, 15 faces) on 16 vCPUs (AMD EPYC), summing to 15 min.", "r²SCAN single point, 42 runs: from 31 s (24 atoms, 72 k-points) to 12 min (120 atoms, 28 k-points, cell with vacuum) on 16 vCPUs (AMD EPYC), summing to 3.0 h.", "r²SCAN relaxation in a fixed cell, 12 runs (cell with vacuum): from 95 s (72 atoms, 6 k-points, 5 steps) to 18 min (120 atoms, 15 k-points, 6 steps) on 16 vCPUs, summing to 72 min.", "HSE06 single point with band energies (24 atoms, 48 k-points, bands at 1 k-point): 65 s on 32 vCPUs (AMD EPYC).", "HSE06 single point (24 atoms, 48 k-points): 5.1 min on 32 vCPUs (AMD EPYC).", "HSE06 single point with band energies (24 atoms, 48 k-points, bands at 5 k-points): 2.1 min on 32 vCPUs (AMD EPYC).", "r²SCAN single point with band energies (24 atoms, 48 k-points, bands at 1 k-point): 22 s on 16 vCPUs (AMD EPYC).", "HSE06 single point, 4 runs (72 atoms, cell with vacuum): from 15 min (6 k-points) to 18 min (9 k-points) on 16 vCPUs (AMD EPYC), summing to 65 min.", "Together these used 93 vCPU-hours.", "These runs were for 9 cuts of its faces together."]}}